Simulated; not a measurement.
{"formula": "CsHgAl2Cl8", "space_group": "R-3", "property": "refractive index and optical absorption", "method": {"name": "r²SCAN+rVV10 by independent particles, moved to HSE06's gap, without excitons, local fields, phonons or spin–orbit coupling", "program": "dft", "known_error": "We have no test on magnets, and in our tests on 54 other crystals with direct gaps over 1.2 eV, it missed the refractive index measured below the gap by 3% on average."}, "notes": ["In a magnet one shift for all transitions is crude, and those within an ion's own shell, which colour many such crystals, are missing. If p, d or f levels of Hg form a band edge, spin–orbit coupling mixes them, which can brighten a weak or forbidden transition, though not one that parity forbids.", "The onsets share the error of HSE06's gap. We have no test on such magnets, and in our tests on 44 magnetic insulators of 3d metals HSE06 missed the measured gap by 0.7 eV on average.", "The remaining notes are on the crystal's structure and ground state.", "r²SCAN+rVV10 can choose the wrong magnetic order, or give one to a crystal that really has none."], "caution": "The crystal's structure or ground state is in some doubt; see the notes after the results.", "values": {"refractive_index_at_long_wavelengths": 1.74, "electronic_permittivity": 3.01, "refractive_index_at_589_nm": 1.77, "refractive_index_at_589_nm_by_polarisation": {"across c": 1.78, "along c": 1.77}, "birefringence_at_long_wavelengths": 0.005, "birefringence_at_589_nm": 0.006, "abbe_number": null, "onset_of_direct_absorption_at_1_per_μm_eV": 3.7, "onset_above_band_gap_eV": 2.53, "onset_of_direct_absorption_at_10_per_μm_eV": 3.96, "direct_absorption_at_589_nm_per_μm": 0, "efficiency_of_an_ideal_solar_cell_0.5_μm_thick_by_direct_absorption_percent": 0.1}, "structure": {"cell": {"a": 6.552, "c": 27.726}, "sites": [["Cs", "3a", 0, 0, 0], ["Hg", "3b", 0, 0, 0.5], ["Al", "6c", 0, 0, 0.253], ["Cl", "6c", 0, 0, 0.3303], ["Cl", "18f", 0.004, 0.3798, 0.4388]], "relaxed_in": "r²SCAN+rVV10", "starting_structure": "a calculated one from the Alexandria database"}, "ground_state": {"method": "r²SCAN+rVV10", "program": "dft", "energy_above_hull_meV_per_atom": 81, "magnetic_order": "ferromagnetic", "kind_of_order_is_decided_in_this_method": false}, "notes_on_the_results": {"notes": ["Every transition is moved up by 0.92 eV, which makes the least direct gap 3.63 eV, as in HSE06. The band gap in HSE06 is 1.17 eV, and without a phonon or the flip of a spin nothing is absorbed between the two.", "The transition across r²SCAN+rVV10's least direct gap, at Γ, is forbidden or nearly so: its Kane energy 2|p|²/m is under 0.01 eV. The first transition at that point whose mean Kane energy is 1 eV or more lies 0.32 eV higher.", "The polarisations' onsets lie close together: their spread, from where one reaches 1 per μm to where all do, is 0.07 eV.", "Up to 11 eV, the mean ε₂, smoothed by 0.1 eV, has peaks of 1.1 at 4.0 eV, 0.99 at 4.5 eV, 1.7 at 6.1 eV and 3.6 at 9.1 eV.", "The mean index rises by 0.0309 from 656 to 486 nm, for an Abbe number of 25.0, which doesn't count, since with the flip of a spin the crystal could absorb some of that light across its band gap.", "Sunlight (AM1.5G) offers 41.4 mA/cm² above the band gap of 1.17 eV, of which a film 500 nm thick on a mirror, with no reflection at its front, absorbs 0.2 by direct transitions. With only the radiative loss of a perfect absorber with that gap, a film's efficiency would be 0.1%.", "The remaining notes are on the crystal's structure and ground state.", "The magnetic order is undecided, since the lowest states are too close to rank with confidence.", "The gap depends on the order: in r²SCAN+rVV10 and on the same k-points, another state, with opposed spins and no net moment, has a gap that is 0.06 eV wider.", "At its size, the gap in r²SCAN+rVV10 is typically 20 to 40% too narrow, by our tests, and can be under half the real one."]}, "run_times": {"this_property": ["HSE06 single point with band energies (12 atoms, 25 k-points, bands at 5 k-points, spin-polarised): 50 s on 16 vCPUs (Intel Xeon).", "r²SCAN+rVV10 single point with independent-particle optics (12 atoms, 196 k-points, 107 bands, k·p interpolation between the k-points, spin-polarised): 55 s on 16 vCPUs (Intel Xeon).", "r²SCAN+rVV10 single point with independent-particle optics (12 atoms, 196 k-points, 1 k-point for the optics, 27 empty bands, spin-polarised): 20 s on 16 vCPUs (AMD EPYC).", "Together these used 33 vCPU-minutes."]}}